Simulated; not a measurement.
{"formula": "HfTi2C2", "space_group": "R-3m", "property": "optical response and colour of a metal", "method": {"name": "r²SCAN", "program": "dft", "known_error": "In our tests on 21 metals, its reflectance near 633 nm missed the measured one by 4 percentage points in the median, but by 19 to 28 in copper, TiN and AuAl₂, and in an earlier test by 38 in VN."}, "notes": ["The spectrum is that of independent particles, without local fields or spin–orbit coupling. The free electrons' damping isn't calculated, but taken as 0.1 eV. The transitions between bands are smeared by 0.1 eV, and their lifetimes, which would smooth peaks and dips, are left out.", "A reflectance is a flat surface's at normal incidence, and the colour is that of its mirror reflection in daylight. They and ε are means over polarisations. The film is free-standing and has that mean ε, and the sunlight is AM1.5G. The sphere is far smaller than the wavelength, and a value for a range is a mean over photon energy.", "The lowest plasmon is taken as the first energy at which ε₁ rises through zero with an ε₂ under 2, or under 5 if that zero is sharp. The strongest peak of energy loss can lie far higher. Over 8 eV ε₁ often grazes zero, so the plasmon can be many eV wide, and another zero could have counted. Its energy hasn't been tested against measurement."], "structure": {"cell": {"a": 3.163, "c": 22.77}, "sites": [["Hf", "3a", 0, 0, 0], ["Ti", "6c", 0, 0, 0.2246], ["C", "6c", 0, 0, 0.3958]], "relaxed_in": "r²SCAN", "starting_structure": "a calculated one from the Alexandria database"}, "values": {"unscreened_plasma_energy_of_free_electrons_eV": 3.29, "least_unscreened_plasma_energy_over_polarisations_eV": 2.79, "polarisation_of_plasmon_and_onset": "across c", "lowest_plasmon_eV": 9.2, "interband_onset_eV": null, "reflectance_percent": {"450 nm": 42, "550 nm": 43, "633 nm": 44, "650 nm": 44}, "permittivity_at_633_nm": {"ε1": 5.4, "ε2": 15}, "interband_ε2": {"0.5 eV": 29, "0.75 eV": 41, "1 eV": 21, "1.25 eV": 18, "1.5 eV": 18, "2 eV": 15, "3 eV": 14, "5 eV": 9.8}, "colour_CIELAB": {"L*": 72, "a*": 0, "b*": 1, "C*": 1}, "sunlight_absorbed_by_an_opaque_piece_percent": 51, "daylight_through_a_10_nm_film_percent": 30, "width_of_hyperbolic_range_eV": 0.0, "absorption_of_a_small_sphere_in_water_um2_per_um3": {"400 to 700 nm": 14, "700 to 1350 nm": 6.6}, "mean_interband_ε2_from_800_to_2500_nm": 25}, "ground_state": {"method": "r²SCAN", "program": "dft", "energy_above_hull_meV_per_atom": 71, "magnetic_order": "none"}, "notes_on_the_results": {"notes": ["The free electrons' plasma energy is 3.29 eV (3.5 across c and 2.8 along c). The plasmon is given for light polarised across c, where the crystal conducts best. That polarisation's ε₁ first rises through zero at 0.58 eV, but with an ε₂ of 40 that is too damped to count as a plasmon. The lowest zero that is sharp, or has little loss, is the plasmon at 9.20 eV.", "Up to 8 eV, the mean ε₂ of the transitions between bands has a local peak of 41 at 0.7 eV. For light polarised across c, the ε₂ of the transitions between bands is already over 1 at 0.3 eV, the lowest energy that is looked at, so no onset is given. A clear window, in which it stays under 1 just above the plasmon, is looked for only where the plasmon lies under 5 eV.", "At 633 nm, depending on the polarisation, it reflects 41% across c and 48% along c, a contrast of 7 points.", "Between 0.5 and 5 eV, a small sphere of it in water absorbs with its most prominent peak at 3.60 eV, where its cross-section for each volume is 33 μm² per μm³ and ε is −0.36 + 6.5i for the polarisation that absorbs most. By 5 eV that cross-section has risen further, to 49. The sphere's plasmon needs ε₁ near −3.5 and a small ε₂.", "From 4.81 eV to 5.78 eV, ε₁ is negative for one polarisation and positive for another, and that is the widest of several such stretches. But to count as hyperbolic it has to be larger in size than ε₂ in both, and no such range is 0.05 eV wide. Within that stretch it comes nearest at 5.01 eV, where ε is −1.7 + 10i across c and 1.3 + 8.2i along c."]}, "run_times": {"this_property": ["r²SCAN single point with independent-particle optics (5 atoms, 1,024 k-points, 37 empty bands): 10 min on 4 vCPUs (AMD EPYC)."]}}